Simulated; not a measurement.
{"formula": "NiCuZnAl", "space_group": "F-43m", "property": "orbital make-up of the electronic states", "method": {"name": "r²SCAN, with Löwdin's projections of the states", "program": "our DFT code", "known_error": "In our tests on 61 crystals, our DFT code and VASP agreed within 0.05 eV on a centre and 1 point on a share nine times in ten, but another choice of orbitals often changes a share by 10 to 60% of itself, and typically moves a centre by 0.1 eV, or by 0.3 for an early metal's d and 0.7 for a metal's p."}, "notes": ["Our DFT code projects the states on free atoms' orbitals, made orthogonal by Löwdin's method, and our own script averages over energy, so counts and shares are approximate.", "A shell's centre is the mean energy of the middle 80% of its filled states, over all its element's atoms, and its marks are the means around their 10% and 90% points. Its count includes its share of the bonds, so a formally empty shell has one too.", "In our tests against measurement (in arXiv:1505.05245 and arXiv:2007.11150), r²SCAN put the d states of Zn and Cd 1.6 to 3.2 eV too high.", "Energies are from the Fermi level, and states are counted down to −12 eV, or −17 for Zn 3d and Al 3p. A shell may have gaps between its marks, so its centre is a mean and needn't be a level. Weight in a distant band can pull a mark far out, and the centre too.", "Densities of states are of both spins, and are converged to about 5%, except beside narrow peaks and in dips. Those at the Fermi level are averaged over about 0.1 eV, so beside a steep edge they take in its tail.", "The rest of the states lies in shells that aren't named, such as most elements' outer s, or in no orbital, as between the atoms. Most metals' empty p shells aren't projected on, so their neighbours' counts and shares take in part of that weight."], "structure": {"cell": {"a": 5.788}, "sites": [["Ni", "4a", 0, 0, 0], ["Cu", "4b", 0.5, 0.5, 0.5], ["Zn", "4c", 0.25, 0.25, 0.25], ["Al", "4d", 0.75, 0.75, 0.75]], "relaxed_in": "r²SCAN", "starting_structure": "a calculated one from the Open Quantum Materials Database"}, "values": {"filled_shells": {"Ni 3d": {"electrons_per_atom": 9.0, "centre_eV": -1.97, "lower_mark_eV": -3.5, "upper_mark_eV": -0.9}, "Cu 3d": {"electrons_per_atom": 9.8, "centre_eV": -3.88, "lower_mark_eV": -5.0, "upper_mark_eV": -2.6}, "Zn 3d": {"electrons_per_atom": 9.9, "centre_eV": -7.77, "lower_mark_eV": -8.0, "upper_mark_eV": -7.0}, "Al 3p": {"electrons_per_atom": 3.0, "centre_eV": -4.14, "lower_mark_eV": -8.2, "upper_mark_eV": -0.8}}, "states_at_the_fermi_level_per_eV_per_atom": 0.32, "mean_states_per_eV_per_atom_in_ranges_from_the_fermi_level": {"−1.5 to 0 eV": 0.5, "−0.3 to 0 eV": 0.35, "0 to 0.3 eV": 0.29, "0 to 1.5 eV": 0.22}, "shares_at_the_fermi_level_percent": {"Ni 3d": 36, "Al 3p": 29, "Cu 3d": 6, "Zn 3d": 1, "the rest": 28}, "states_at_the_fermi_level_per_eV_per_atom_of_its_element": {"Ni 3d": 0.45, "Cu 3d": 0.079, "Zn 3d": 0.011, "Al 3p": 0.36}}, "ground_state": {"method": "r²SCAN", "program": "our DFT code", "energy_above_hull_meV_per_atom": 67, "magnetic_order": "none"}, "notes_on_the_results": {"notes": ["Within 1.5 eV of the Fermi level the density of states, per eV and atom and averaged over about 0.1 eV, is highest (0.94) at the lower end of that range. Within 1.5 eV of the Fermi level it is lowest (0.15) at the upper end of that range."]}, "run_times": {"this_property": ["Our DFT code, r²SCAN single point with density of states (4 atoms, 11×11×11 k-mesh, 20×20×20 k-mesh for the density of states): 28 s on 4 vCPUs (Intel Xeon)."]}}